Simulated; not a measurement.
{"formula": "TlPbRuCl6", "space_group": "P-31c", "property": "Mössbauer parameters", "of": {"nucleus": "99Ru"}, "method": {"name": "r²SCAN+rVV10", "program": "dft", "known_error": "In our tests its isomer shifts missed 11 measured ones by 0.06 mm/s on average, of a range of 1.9."}, "notes": ["The parameters are for atoms at rest. Velocities are for the γ ray of 89.4 keV. The coupling is eQVzz, for the excited level's tabulated quadrupole moment Q of +231 mb (Stone, IAEA, INDC(NDS)-0833, 2021).", "The hyperfine field rests on the calculated magnetic order, leaves out its orbital and dipolar parts, which can be as large, and isn't given as a value. In our tests on two oxides, with parallel spins, it was 0.9 and 2.9 times the measured one.", "The isomer shift is against Ru metal, from the density at the nucleus by a straight line that is fitted to the measured shifts of 11 sites. Four of those are complex ions, which we calculated in salts of our own choice. We haven't compared this nucleus's calculated couplings with measured ones.", "Spin–orbit coupling is left out, which can move the gradients at and beside Tl and Pb. In our tests it moved some heavy elements' by next to nothing, and Bi's in Bi₂Se₃ by over half.", "The gradients are those of the magnetic state, whose order, uneven filling of the orbitals or slight distortion can give a site a gradient or an asymmetry that the structure's symmetry forbids.", "The gradient at Ru depends on how its open d shell is filled, which spin–orbit coupling, left out here, can change. In our tests on four salts of Fe with nearly degenerate d orbitals, the splittings were mostly 1.6 to 3 times too large.", "The remaining notes are on the crystal's structure and ground state.", "Without a U, the gap in r²SCAN+rVV10 of a compound with moments on an open d shell can be several times too narrow.", "With spin–orbit coupling a gap in r²SCAN+rVV10 is usually too narrow, so it needn't be nearer the real one than the gap without.", "The magnetic orders were compared without spin–orbit coupling, which is strong on Ru, and can change which is lowest.", "r²SCAN+rVV10 can choose the wrong magnetic order, or give one to a crystal that really has none."], "caution": "The crystal's structure or ground state is in some doubt; see the notes after the results.", "structure": {"cell": {"a": 7.036, "c": 12.266}, "sites": [["Tl", "2b", 0, 0, 0], ["Pb", "2c", "1/3", "2/3", 0.25], ["Ru", "2d", "2/3", "1/3", 0.25], ["Cl", "12i", 0.0548, 0.3957, 0.6378]], "relaxed_in": "r²SCAN+rVV10", "starting_structure": "a calculated one from the Alexandria database"}, "values": {"sites": {"Ru": {"isomer_shift_mm_per_s": -0.66, "quadrupole_coupling_mm_per_s": 1.36, "Vzz_1e21_V_per_m2": 17.5, "asymmetry": 0, "Vzz_axis": "along c", "contact_hyperfine_field_T": null}}}, "ground_state": {"method": "r²SCAN+rVV10", "program": "dft", "energy_above_hull_meV_per_atom": 90, "magnetic_order": "ferromagnetic", "kind_of_order_is_decided_in_this_method": false}, "notes_on_the_results": {"notes": ["At Ru the calculation gives a contact hyperfine field of −18.9 T, counted as positive along the crystal's net spin moment.", "By Löwdin's projections, Ru's d orbitals hold 6.79 electrons, and dxy + dx²−y² − (dxz + dyz)/2 − dz² is +0.54, with z along the axis of Vzz. These counts move charge from anions to cations, so they compare only between sites with like neighbours, and to about 0.03 electron. A positive imbalance makes Vzz more positive, but uneven p orbitals, which aren't counted, often outweigh it.", "The remaining notes are on the crystal's structure and ground state.", "The magnetic order is undecided, since the lowest states are too close to rank with confidence.", "The gap depends on the order: in r²SCAN+rVV10 and on the same k-points, another state, with opposed spins and no net moment, has a gap that is 0.07 eV wider."]}, "run_times": {"this_property": ["r²SCAN+rVV10 single point with electric field gradients (18 atoms, 96 k-points, spin-polarised): 3.6 min on 16 vCPUs (Intel Xeon).", "r²SCAN+rVV10 single point (18 atoms, 96 k-points, spin-polarised): 4.2 min on 16 vCPUs (Intel Xeon).", "Together these used 2.1 vCPU-hours."]}}